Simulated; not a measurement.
{"series": "Guests in place of Si at the coincidence interface of tetragonal MoSi2(110) with Ta-terminated WC-type TaN(0001)", "what_changes": "the guest", "about": "These values are gathered from the members' own records, and the series may have further members that aren't given here. A pair of members is compared in the methods that have both. The methods disagree on it if two put it in opposite orders, each by more than any stated margin, and it's otherwise too close to tell if one is within that margin. Signs are counted likewise. A percentage is null where the mean size is within the margin. Agreement between methods doesn't show that they're right.", "quantities": [{"quantity": "segregation energy, in eV: the guest's lowest form at the interface less its lowest in the bulk, so negative where it's bound", "methods_and_checks": [{"for": ["B in place of Si", "C in place of Si", "Al in place of Si", "P in place of Si", "S in place of Si", "Cl in place of Si", "Ti in place of Si", "Cu in place of Si", "As in place of Si", "Mo in place of Si", "Ru in place of Si", "Sb in place of Si"], "about": "r²SCAN relaxations, from a learned potential's search, with the other methods as single points on those structures, scaled to their own lattices. They're at 0 K, with one guest in a small periodic cell. A guest is kept to its named sort of site, in the bulk too, though it may prefer another. In our tests on 6 cases at interfaces, twice the area moved the lowest segregation energy by 0.04 eV on average (8% of the mean size, and at most 0.11 eV), and the change in the work of separation by 0.07 eV on average (8% of the mean size, and at most 0.18 eV). Harder searches on other potentials found a form over 0.05 eV lower, in the bulk or at the interface, in none of 20 random cases, and on the faces in 4 of 20. None of those tests had a compound wire or SiO2. The perfect crystal's energy, from which a segregation energy counts, is corrected to a cell of 432 sites, by a method's own change there, or else by that of r²SCAN (or RPBE, for RPBE+D4). In MoSi2 and WSi2 a defect's energy can converge slowly with the cell's size. So a weak binding's sign may differ at a lower coverage. Too few measurements could be compared to pass or fail our segregation energies at interfaces. Against the only one, a loosely measured enthalpy at Al's interface with Al₂O₃, r²SCAN bound the guest too weakly, by 57% of the measured size."}, {"for": ["Mn in place of Si"], "about": "r²SCAN relaxations, from a learned potential's search, with the other methods as single points on those structures, scaled to their own lattices. They're at 0 K, with one guest in a small periodic cell. A guest is kept to its named sort of site, in the bulk too, though it may prefer another. In our tests on 6 cases at interfaces, twice the area moved the lowest segregation energy by 0.04 eV on average (8% of the mean size, and at most 0.11 eV), and the change in the work of separation by 0.07 eV on average (8% of the mean size, and at most 0.18 eV). Harder searches on other potentials found a form over 0.05 eV lower, in the bulk or at the interface, in none of 20 random cases, and on the faces in 4 of 20. None of those tests had a compound wire or SiO2. The perfect crystal's energy, from which a segregation energy counts, is corrected to a cell of 432 sites, by a method's own change there, or else by that of r²SCAN (or RPBE, for RPBE+D4). In MoSi2 and WSi2 a defect's energy can converge slowly with the cell's size. So a weak binding's sign may differ at a lower coverage. Too few measurements could be compared to pass or fail our segregation energies at interfaces. Against the only one, a loosely measured enthalpy at Al's interface with Al₂O₃, r²SCAN bound the guest too weakly, by 57% of the measured size."}], "members": [{"member": "B in place of Si", "r²SCAN": -1.1, "PBEsol": -1.01, "RPBE": -1.02}, {"member": "C in place of Si", "r²SCAN": -2.64, "PBEsol": -2.31, "RPBE": -2.38}, {"member": "Al in place of Si", "r²SCAN": -0.27, "PBEsol": -0.25, "RPBE": -0.24}, {"member": "P in place of Si", "r²SCAN": -0.43, "PBEsol": -0.41, "RPBE": -0.41}, {"member": "S in place of Si", "r²SCAN": -0.94, "PBEsol": -0.89, "RPBE": -0.89}, {"member": "Cl in place of Si", "r²SCAN": -1.46, "PBEsol": -1.21, "RPBE": -1.21}, {"member": "Ti in place of Si", "r²SCAN": -1.08, "PBEsol": -1.07, "RPBE": -1.03}, {"member": "Mn in place of Si", "r²SCAN": -1.11, "PBEsol": -1.38, "RPBE": -1.21}, {"member": "Cu in place of Si", "r²SCAN": -1.07, "PBEsol": -1.01, "RPBE": -0.97}, {"member": "As in place of Si", "r²SCAN": -0.17, "PBEsol": -0.18, "RPBE": -0.16}, {"member": "Mo in place of Si", "r²SCAN": -2.79, "PBEsol": -2.81, "RPBE": -2.68}, {"member": "Ru in place of Si", "note": "In the perfect crystal's larger cell, r²SCAN's final single point has forces of up to 0.28 eV/Å, so that form may lie somewhat lower.", "r²SCAN": -3.26, "PBEsol": -3.11, "RPBE": -2.98}, {"member": "Sb in place of Si", "r²SCAN": -0.25, "PBEsol": -0.27, "RPBE": -0.25}], "agreement": {"margin": 0.05, "PBEsol against r²SCAN": {"on_each_member's_sign": {"agree": 13, "disagree": 0}, "on_each_pair's_order": {"agree": 70, "disagree": 1, "too_close_to_tell": 7}, "mean_difference": 0.0508, "mean_absolute_difference_as_percent_of_the_mean_size": 7.8, "mean_absolute_difference_in_changes_between_members_as_percent_of_their_mean_size": 13.7}, "RPBE against r²SCAN": {"on_each_member's_sign": {"agree": 13, "disagree": 0}, "on_each_pair's_order": {"agree": 70, "disagree": 0, "too_close_to_tell": 8}, "mean_difference": 0.0877, "mean_absolute_difference_as_percent_of_the_mean_size": 8.1, "mean_absolute_difference_in_changes_between_members_as_percent_of_their_mean_size": 11.3}}}, {"quantity": "change in the ideal work of separation, in eV for each guest, when the interface is parted into two free faces, with the guest on the face of the wire", "methods_and_checks": [{"for": ["B in place of Si", "C in place of Si", "Al in place of Si", "P in place of Si", "S in place of Si", "Cl in place of Si", "Ti in place of Si", "Cu in place of Si", "As in place of Si", "Mo in place of Si", "Ru in place of Si", "Sb in place of Si"], "about": "r²SCAN relaxations, from a learned potential's search, with the other methods as single points on those structures, scaled to their own lattices. They're at 0 K, with one guest in a small periodic cell. A guest is kept to its named sort of site, in the bulk too, though it may prefer another. In our tests on 6 cases at interfaces, twice the area moved the lowest segregation energy by 0.04 eV on average (8% of the mean size, and at most 0.11 eV), and the change in the work of separation by 0.07 eV on average (8% of the mean size, and at most 0.18 eV). Harder searches on other potentials found a form over 0.05 eV lower, in the bulk or at the interface, in none of 20 random cases, and on the faces in 4 of 20. None of those tests had a compound wire or SiO2. This sort missed its lab check, of the sign of a guest's effect on adhesion. With the guest in the lowest form that counted on either face, r²SCAN (in some cases r²SCAN+rVV10) had the right sign in 12 of 13 cases where it lowers a measured adhesion, and in 6 of 11 where it raises one (3 of 11 before we found values on oxides' faces unsound, and stopped counting them). With the guest kept on the wire's face those were 9 of 13 and 9 of 11. Most of the measurements are loose, and a bare face can be far more reactive than a real one."}, {"for": ["Mn in place of Si"], "about": "r²SCAN relaxations, from a learned potential's search, with the other methods as single points on those structures, scaled to their own lattices. They're at 0 K, with one guest in a small periodic cell. A guest is kept to its named sort of site, in the bulk too, though it may prefer another. In our tests on 6 cases at interfaces, twice the area moved the lowest segregation energy by 0.04 eV on average (8% of the mean size, and at most 0.11 eV), and the change in the work of separation by 0.07 eV on average (8% of the mean size, and at most 0.18 eV). Harder searches on other potentials found a form over 0.05 eV lower, in the bulk or at the interface, in none of 20 random cases, and on the faces in 4 of 20. None of those tests had a compound wire or SiO2. This sort missed its lab check, of the sign of a guest's effect on adhesion. With the guest in the lowest form that counted on either face, r²SCAN (in some cases r²SCAN+rVV10) had the right sign in 12 of 13 cases where it lowers a measured adhesion, and in 6 of 11 where it raises one (3 of 11 before we found values on oxides' faces unsound, and stopped counting them). With the guest kept on the wire's face those were 9 of 13 and 9 of 11. Most of the measurements are loose, and a bare face can be far more reactive than a real one."}], "members": [{"member": "B in place of Si", "note": "In r²SCAN, on the faces, the cell without the guest is magnetic, which may be an artefact. The clean MoSi2 parts more easily within itself, so this isn't where the joint would break, and its own atoms may also gain by staying on the other face.", "r²SCAN": 0.78, "PBEsol": 0.99, "RPBE": 0.8}, {"member": "C in place of Si", "note": "In r²SCAN, on the faces, the cell without the guest is magnetic, which may be an artefact. The clean MoSi2 parts more easily within itself, so this isn't where the joint would break, and its own atoms may also gain by staying on the other face.", "r²SCAN": 1.06, "PBEsol": 0.98, "RPBE": 0.84}, {"member": "Al in place of Si", "note": "In r²SCAN, on the faces, the cell without the guest is magnetic, which may be an artefact. The clean MoSi2 parts more easily within itself, so this isn't where the joint would break, and its own atoms may also gain by staying on the other face.", "r²SCAN": -0.02, "PBEsol": -0.04, "RPBE": -0.02}, {"member": "P in place of Si", "note": "In r²SCAN, on the faces, the cell without the guest is magnetic, which may be an artefact. The clean MoSi2 parts more easily within itself, so this isn't where the joint would break, and its own atoms may also gain by staying on the other face.", "r²SCAN": 0.06, "PBEsol": 0.07, "RPBE": 0.0}, {"member": "S in place of Si", "note": "In r²SCAN, on the faces, the cell without the guest is magnetic, which may be an artefact. The clean MoSi2 parts more easily within itself, so this isn't where the joint would break, and its own atoms may also gain by staying on the other face.", "r²SCAN": -1.78, "PBEsol": -1.18, "RPBE": -1.71}, {"member": "Cl in place of Si", "note": "In r²SCAN, on the faces, the cell without the guest is magnetic, which may be an artefact. The clean MoSi2 parts more easily within itself, so this isn't where the joint would break, and its own atoms may also gain by staying on the other face.", "r²SCAN": -3.63, "PBEsol": -3.02, "RPBE": -3.58}, {"member": "Ti in place of Si", "note": "In r²SCAN, on the faces, the cell without the guest is magnetic, which may be an artefact. The clean MoSi2 parts more easily within itself, so this isn't where the joint would break, and its own atoms may also gain by staying on the other face.", "r²SCAN": -0.41, "PBEsol": -0.4, "RPBE": -0.42}, {"member": "Mn in place of Si", "r²SCAN": -0.33, "PBEsol": -0.12, "RPBE": -0.27}, {"member": "Cu in place of Si", "note": "In r²SCAN, on the faces, the cell without the guest is magnetic, which may be an artefact. The clean MoSi2 parts more easily within itself, so this isn't where the joint would break, and its own atoms may also gain by staying on the other face.", "r²SCAN": 0.12, "PBEsol": 0.16, "RPBE": 0.03}, {"member": "As in place of Si", "note": "In r²SCAN, on the faces, the cell without the guest is magnetic, which may be an artefact. The clean MoSi2 parts more easily within itself, so this isn't where the joint would break, and its own atoms may also gain by staying on the other face.", "r²SCAN": -0.79, "PBEsol": -0.43, "RPBE": -0.83}, {"member": "Mo in place of Si", "note": "In r²SCAN, on the faces, the cell without the guest is magnetic, which may be an artefact. The clean MoSi2 parts more easily within itself, so this isn't where the joint would break, and its own atoms may also gain by staying on the other face.", "r²SCAN": -0.2, "PBEsol": -0.11, "RPBE": -0.17}, {"member": "Ru in place of Si", "note": "In the perfect crystal's larger cell, r²SCAN's final single point has forces of up to 0.28 eV/Å, so that form may lie somewhat lower. In r²SCAN, on the faces, the cell without the guest is magnetic, which may be an artefact. The clean MoSi2 parts more easily within itself, so this isn't where the joint would break, and its own atoms may also gain by staying on the other face.", "r²SCAN": -0.11, "PBEsol": -0.03, "RPBE": -0.12}, {"member": "Sb in place of Si", "note": "In r²SCAN, on the faces, the cell without the guest is magnetic, which may be an artefact. The clean MoSi2 parts more easily within itself, so this isn't where the joint would break, and its own atoms may also gain by staying on the other face.", "r²SCAN": -2.3, "PBEsol": -2.01, "RPBE": -2.23}], "agreement": {"margin": 0.05, "PBEsol against r²SCAN": {"on_each_member's_sign": {"agree": 11, "disagree": 0, "too_close_to_tell": 2}, "on_each_pair's_order": {"agree": 74, "disagree": 0, "too_close_to_tell": 4}, "mean_difference": 0.185, "mean_absolute_difference_as_percent_of_the_mean_size": 22.5, "mean_absolute_difference_in_changes_between_members_as_percent_of_their_mean_size": 18.2}, "RPBE against r²SCAN": {"on_each_member's_sign": {"agree": 10, "disagree": 0, "too_close_to_tell": 3}, "on_each_pair's_order": {"agree": 73, "disagree": 0, "too_close_to_tell": 5}, "mean_difference": -0.01, "mean_absolute_difference_as_percent_of_the_mean_size": 6.3, "mean_absolute_difference_in_changes_between_members_as_percent_of_their_mean_size": 6.2}}}, {"quantity": "change in the ideal work of separation, in eV for each guest, when the interface is parted into two free faces, with the guest on the face of the other material", "methods_and_checks": [{"for": ["B in place of Si", "C in place of Si", "Al in place of Si", "P in place of Si", "S in place of Si", "Cl in place of Si", "Ti in place of Si", "Cu in place of Si", "As in place of Si", "Mo in place of Si", "Ru in place of Si", "Sb in place of Si"], "about": "r²SCAN relaxations, from a learned potential's search, with the other methods as single points on those structures, scaled to their own lattices. They're at 0 K, with one guest in a small periodic cell. A guest is kept to its named sort of site, in the bulk too, though it may prefer another. In our tests on 6 cases at interfaces, twice the area moved the lowest segregation energy by 0.04 eV on average (8% of the mean size, and at most 0.11 eV), and the change in the work of separation by 0.07 eV on average (8% of the mean size, and at most 0.18 eV). Harder searches on other potentials found a form over 0.05 eV lower, in the bulk or at the interface, in none of 20 random cases, and on the faces in 4 of 20. None of those tests had a compound wire or SiO2. This sort missed its lab check, of the sign of a guest's effect on adhesion. With the guest in the lowest form that counted on either face, r²SCAN (in some cases r²SCAN+rVV10) had the right sign in 12 of 13 cases where it lowers a measured adhesion, and in 6 of 11 where it raises one (3 of 11 before we found values on oxides' faces unsound, and stopped counting them). With the guest kept on the wire's face those were 9 of 13 and 9 of 11. Most of the measurements are loose, and a bare face can be far more reactive than a real one."}, {"for": ["Mn in place of Si"], "about": "r²SCAN relaxations, from a learned potential's search, with the other methods as single points on those structures, scaled to their own lattices. They're at 0 K, with one guest in a small periodic cell. A guest is kept to its named sort of site, in the bulk too, though it may prefer another. In our tests on 6 cases at interfaces, twice the area moved the lowest segregation energy by 0.04 eV on average (8% of the mean size, and at most 0.11 eV), and the change in the work of separation by 0.07 eV on average (8% of the mean size, and at most 0.18 eV). Harder searches on other potentials found a form over 0.05 eV lower, in the bulk or at the interface, in none of 20 random cases, and on the faces in 4 of 20. None of those tests had a compound wire or SiO2. This sort missed its lab check, of the sign of a guest's effect on adhesion. With the guest in the lowest form that counted on either face, r²SCAN (in some cases r²SCAN+rVV10) had the right sign in 12 of 13 cases where it lowers a measured adhesion, and in 6 of 11 where it raises one (3 of 11 before we found values on oxides' faces unsound, and stopped counting them). With the guest kept on the wire's face those were 9 of 13 and 9 of 11. Most of the measurements are loose, and a bare face can be far more reactive than a real one."}], "members": [{"member": "B in place of Si", "note": "In r²SCAN, on the faces, the cell without the guest is magnetic, which may be an artefact. The clean MoSi2 parts more easily within itself, so this isn't where the joint would break, and its own atoms may also gain by staying on the other face.", "r²SCAN": 0.13, "PBEsol": 0.77, "RPBE": 0.2}, {"member": "C in place of Si", "note": "In r²SCAN, on the faces, the cell without the guest is magnetic, which may be an artefact. The clean MoSi2 parts more easily within itself, so this isn't where the joint would break, and its own atoms may also gain by staying on the other face.", "r²SCAN": -0.95, "PBEsol": -0.37, "RPBE": -0.9}, {"member": "Al in place of Si", "note": "In r²SCAN, on the faces, the cell without the guest is magnetic, which may be an artefact. The clean MoSi2 parts more easily within itself, so this isn't where the joint would break, and its own atoms may also gain by staying on the other face.", "r²SCAN": 0.79, "PBEsol": 1.11, "RPBE": 0.73}, {"member": "P in place of Si", "note": "In r²SCAN, on the faces, the cell without the guest is magnetic, which may be an artefact. The clean MoSi2 parts more easily within itself, so this isn't where the joint would break, and its own atoms may also gain by staying on the other face.", "r²SCAN": -1.56, "PBEsol": -0.95, "RPBE": -1.53}, {"member": "S in place of Si", "note": "In r²SCAN, on the faces, the cell without the guest is magnetic, which may be an artefact. The clean MoSi2 parts more easily within itself, so this isn't where the joint would break, and its own atoms may also gain by staying on the other face.", "r²SCAN": -3.75, "PBEsol": -3.04, "RPBE": -3.61}, {"member": "Cl in place of Si", "note": "In r²SCAN, on the faces, the cell without the guest is magnetic, which may be an artefact. The clean MoSi2 parts more easily within itself, so this isn't where the joint would break, and its own atoms may also gain by staying on the other face.", "r²SCAN": -5.18, "PBEsol": -4.54, "RPBE": -4.93}, {"member": "Ti in place of Si", "note": "In r²SCAN, on the faces, the cell without the guest is magnetic, which may be an artefact. The clean MoSi2 parts more easily within itself, so this isn't where the joint would break, and its own atoms may also gain by staying on the other face.", "r²SCAN": 0.88, "PBEsol": 1.52, "RPBE": 0.98}, {"member": "Mn in place of Si", "r²SCAN": 0.65, "PBEsol": 1.52, "RPBE": 0.79}, {"member": "Cu in place of Si", "note": "In r²SCAN, on the faces, the cell without the guest is magnetic, which may be an artefact. The clean MoSi2 parts more easily within itself, so this isn't where the joint would break, and its own atoms may also gain by staying on the other face.", "r²SCAN": 0.65, "PBEsol": 0.94, "RPBE": 0.37}, {"member": "As in place of Si", "note": "In r²SCAN, on the faces, the cell without the guest is magnetic, which may be an artefact. The clean MoSi2 parts more easily within itself, so this isn't where the joint would break, and its own atoms may also gain by staying on the other face.", "r²SCAN": -2.46, "PBEsol": -1.83, "RPBE": -2.39}, {"member": "Mo in place of Si", "note": "In r²SCAN, on the faces, the cell without the guest is magnetic, which may be an artefact. The clean MoSi2 parts more easily within itself, so this isn't where the joint would break, and its own atoms may also gain by staying on the other face.", "r²SCAN": 0.97, "PBEsol": 1.57, "RPBE": 0.89}, {"member": "Ru in place of Si", "note": "In the perfect crystal's larger cell, r²SCAN's final single point has forces of up to 0.28 eV/Å, so that form may lie somewhat lower. In r²SCAN, on the faces, the cell without the guest is magnetic, which may be an artefact. The clean MoSi2 parts more easily within itself, so this isn't where the joint would break, and its own atoms may also gain by staying on the other face.", "r²SCAN": 0.25, "PBEsol": 0.77, "RPBE": 0.12}, {"member": "Sb in place of Si", "note": "In r²SCAN, on the faces, the cell without the guest is magnetic, which may be an artefact. The clean MoSi2 parts more easily within itself, so this isn't where the joint would break, and its own atoms may also gain by staying on the other face.", "r²SCAN": -3.37, "PBEsol": -2.75, "RPBE": -3.28}], "agreement": {"margin": 0.05, "PBEsol against r²SCAN": {"on_each_member's_sign": {"agree": 13, "disagree": 0}, "on_each_pair's_order": {"agree": 72, "disagree": 1, "too_close_to_tell": 5}, "mean_difference": 0.59, "mean_absolute_difference_as_percent_of_the_mean_size": 35.5, "mean_absolute_difference_in_changes_between_members_as_percent_of_their_mean_size": 6.8}, "RPBE against r²SCAN": {"on_each_member's_sign": {"agree": 13, "disagree": 0}, "on_each_pair's_order": {"agree": 74, "disagree": 3, "too_close_to_tell": 1}, "mean_difference": 0.03, "mean_absolute_difference_as_percent_of_the_mean_size": 6.9, "mean_absolute_difference_in_changes_between_members_as_percent_of_their_mean_size": 6.6}}}]}